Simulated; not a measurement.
{"formula": "C7H7IN2O3", "space_group": "P-1", "property": "band gap under pressure", "method": {"name": "r²SCAN+rVV10, from cells of slightly less and more volume with the shape and atoms relaxed, at 0 K", "program": "dft", "known_error": "In our tests of r²SCAN on nine mostly stiff crystals without moments, the gap's dE/d ln V was on average 1.0 eV from the measured one and its dE/dP 7 meV per GPa, though a soft crystal's error per GPa can be many times that."}, "notes": ["Its molecules, chains or layers are only weakly bound to one another, so the modulus, and any slope per GPa, is rough.", "The slopes leave out spin–orbit coupling, which can change them."], "caution": "The crystal's structure or ground state is in some doubt; see the notes after the results.", "values": {"gap_slope_with_pressure_meV_per_GPa": -101, "gap_slope_with_log_volume_eV": 1.26, "least_direct_gap_slope_with_log_volume_eV": 1.34, "hydrostatic_bulk_modulus_GPa": 12.5}, "structure": {"cell": {"a": 8.061, "b": 7.979, "c": 8.198, "alpha": 111.59, "beta": 114.09, "gamma": 94.13}, "sites": [["C", "2i", 0.0151, 0.4958, 0.2709], ["C", "2i", 0.0446, 0.3413, 0.7029], ["C", "2i", 0.0757, 0.6657, 0.9104], ["C", "2i", 0.1965, 0.3388, 0.8601], ["C", "2i", 0.225, 0.6602, 0.0668], ["C", "2i", 0.2768, 0.9761, 0.2845], ["C", "2i", 0.2914, 0.4957, 0.0466], ["H", "2i", 0.0285, 0.7797, 0.4392], ["H", "2i", 0.024, 0.7887, 0.9242], ["H", "2i", 0.131, 0.9642, 0.2573], ["H", "2i", 0.3009, 0.0304, 0.1893], ["H", "2i", 0.3711, 0.0686, 0.4395], ["H", "2i", 0.4958, 0.3912, 0.201], ["H", "2i", 0.5036, 0.6169, 0.3323], ["O", "2i", 0.2225, 0.347, 0.411], ["O", "2i", 0.2652, 0.643, 0.5857], ["O", "2i", 0.3208, 0.8004, 0.2521], ["N", "2i", 0.1757, 0.4952, 0.431], ["N", "2i", 0.4361, 0.4988, 0.2046], ["I", "2i", 0.2837, 0.0917, 0.8221]], "relaxed_in": "r²SCAN+rVV10", "starting_structure": "a measured one from the Crystallography Open Database"}, "ground_state": {"method": "r²SCAN+rVV10", "program": "dft", "energy_above_hull_meV_per_atom": 412, "band_gap_eV": 1.71, "band_gap_with_spin_orbit_eV": 1.71, "magnetic_order": "none"}, "notes_on_the_results": {"notes": ["With 2% less and more volume (steps of 0.02 in ln V), and the shape and atoms relaxed, the pressure changes by +0.27 and −0.23 GPa, which is a bulk modulus of 12.5 GPa. Each 1% of volume changes a by 0.46%, b by 0.33% and c by 0.41%, and the angles too.", "The r²SCAN+rVV10 gap changes by −25 meV when squeezed and by +25 meV when stretched, so dE/d ln V is 1.26 eV and dE/dP is −100.9 meV per GPa.", "The least direct gap changes by −27 meV when squeezed and by +27 meV when stretched, so its dE/d ln V is 1.34 eV and its dE/dP is −107.6 meV per GPa.", "The remaining notes are on the crystal's structure and ground state.", "In our tests on crystals of molecules, so narrow a gap in r²SCAN+rVV10 was typically 25 to 40% narrower than HSE06's, which may itself be too narrow."]}, "run_times": {"this_property": ["r²SCAN+rVV10 relaxation in a fixed cell, 11 runs (40 atoms, 100 k-points): from 20 s (4 steps) to 91 s (8 steps) on 16 vCPUs, summing to 11 min.", "r²SCAN+rVV10 single point with band energies, 3 runs (40 atoms, 3×3×3 k-mesh, bands at 49 k-points): 7 to 21 s each on 16 vCPUs, summing to 44 s.", "Together these used 3.0 vCPU-hours."]}}